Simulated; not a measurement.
{"formula": "Bi2CuIrO8", "space_group": "Cmmm", "property": "plasma frequency and Fermi velocity", "method": {"name": "r²SCAN+U (U = 3 eV on Cu)", "program": "The DFT code and BoltzTraP2 26.3.1", "known_error": "In our tests on 28 metals, its plasma frequencies missed the measured ones by 13% in the median and were mostly too high, most of all in the magnets Fe and FeSn, at 1.7 and 2.6 times the measured."}, "notes": ["BoltzTraP2 interpolated the bands from 228 irreducible k-points. The sums over the Fermi surface are at 300 K, without spin–orbit coupling. The plasma frequency is Drude's, unscreened. All electrons are taken to have one mean free path λ, which isn't calculated. Correlations that make electrons heavier are left out.", "These figures depend on the U, and this method can leave a real Mott insulator metallic.", "These are the figures of the magnetic order that is given, and can change much with that order.", "The remaining notes are on the crystal's structure and ground state.", "The magnetic orders were compared without spin–orbit coupling, which is strong on Ir, and can change which is lowest.", "r²SCAN+U can choose the wrong magnetic order, or give one to a crystal that really has none."], "caution": "The crystal's structure or ground state is in some doubt; see the notes after the results.", "structure": {"cell": {"a": 6.562, "b": 6.659, "c": 6.803}, "sites": [["Bi", "4k", 0, 0, 0.2449], ["Cu", "2b", 0.5, 0, 0], ["Ir", "2c", 0.5, 0, 0.5], ["O", "4g", 0.2065, 0, 0], ["O", "4h", 0.2087, 0, 0.5], ["O", "8n", 0, 0.3187, 0.2687]], "relaxed_in": "r²SCAN+U (U = 3 eV on Cu)", "starting_structure": "a calculated one from the Alexandria database"}, "values": {"plasma_frequency_eV": 1.89, "rms_fermi_velocity_1e5_m_per_s": 3.11, "resistivity_times_mean_free_path_1e-16_ohm_m2": 45.4, "lowest_plasma_frequency_eV": 1.85, "highest_plasma_frequency_eV": 1.94, "resistivity_times_mean_free_path_along_best_axis_1e-16_ohm_m2": 43.6, "resistivity_times_mean_free_path_along_worst_axis_1e-16_ohm_m2": 46.6, "spin_polarisation_of_current_percent": -64}, "ground_state": {"method": "r²SCAN+U", "program": "dft", "energy_above_hull_meV_per_atom": 68, "magnetic_order": "ferromagnetic", "kind_of_order_is_decided_in_this_method": false}, "notes_on_the_results": {"notes": ["The plasma frequency is 1.94 eV along a, 1.88 along b and 1.85 along c, with a root mean square of 1.89.", "The resistivity times λ is 43.6 × 10⁻¹⁶ Ω m² along b, 46.1 along c and 46.6 along a, with a harmonic mean of 45.4.", "The mean plasma frequency is 0.80 eV for the majority spin and 1.71 eV for the minority spin, which add in squares. In these sums the two spins have 0.02 and 0.15 states per eV and atom, with root-mean-square velocities of 3.83 and 2.99 × 10⁵ m/s. With one relaxation time, the current's spin polarisation is 64%, in favour of the minority spin.", "The remaining notes are on the crystal's structure and ground state.", "The crystal's relaxation began in space group P-1 with 12 atoms in the primitive cell, and ended within 0.03 Å of the higher symmetry of space group Cmmm.", "The magnetic order is undecided, since the lowest states are too close to rank with confidence.", "The crystal comes out as a metal with its U, which suits insulators: a U favours moments, and an order of charges or orbitals that would open a gap can be missed."]}, "run_times": {"this_property": ["r²SCAN+U single point with band energies, 3 runs (12 atoms, 640 k-points, spin-polarised): from 20 s (bands at 93 k-points) to 34 s (bands at 320 k-points) on 16 vCPUs (AMD EPYC), summing to 77 s.", "BoltzTraP2, band interpolation and Boltzmann transport, 2 runs (12 atoms, 5 bands): 3 s (93 irreducible k-points) and 3 s (228 irreducible k-points) on 4 vCPUs (AMD EPYC).", "Together these used 21 vCPU-minutes."]}}